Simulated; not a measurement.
{"formula": "La2TiPt3Si4", "space_group": "P-4m2", "property": "orbital make-up of the electronic states", "method": {"name": "r²SCAN, with Löwdin's projections of the states", "program": "our DFT code", "known_error": "In our tests on 61 crystals, our DFT code and VASP agreed within 0.05 eV on a centre and 1 point on a share nine times in ten, but another choice of orbitals often changes a share by 10 to 60% of itself, and typically moves a centre by 0.1 eV, or by 0.3 for an early metal's d and 0.7 for a metal's p."}, "notes": ["Our DFT code projects the states on free atoms' orbitals, made orthogonal by Löwdin's method, and our own script averages over energy, so counts and shares are approximate.", "A shell's centre is the mean energy of the middle 80% of its filled states, over all its element's atoms, and its marks are the means around their 10% and 90% points. Its count includes its share of the bonds, so a formally empty shell has one too.", "Energies are from the Fermi level, and states are counted down to −12 eV, or −17 for La 5d, Ti 3d and Si 3p. A shell may have gaps between its marks, so its centre is a mean and needn't be a level. Weight in a distant band can pull a mark far out, and the centre too.", "Densities of states are of both spins, and are converged to about 5%, except beside narrow peaks and in dips. Those at the Fermi level are averaged over about 0.1 eV, so beside a steep edge they take in its tail.", "The rest of the states lies in shells that aren't named, such as most elements' outer s, or in no orbital, as between the atoms. Most metals' empty p shells aren't projected on, so their neighbours' counts and shares take in part of that weight.", "The d shell of La is wide enough to take in part of the neighbours' states, so its weight in the filled states and at the Fermi level can be too high.", "The f shell of La is empty in the free atom, so its count is mixed in from other states, and its weight in the filled states and at the Fermi level depends much on the projection.", "These states are calculated without spin–orbit coupling, which would split Pt 5d."], "values": {"filled_shells": {"La 5d": {"electrons_per_atom": 2.2, "centre_eV": -2.8, "lower_mark_eV": -7.9, "upper_mark_eV": -0.4}, "La 4f": {"electrons_per_atom": 0.2, "centre_eV": -1.87, "lower_mark_eV": -5.6, "upper_mark_eV": -0.2}, "Ti 3d": {"electrons_per_atom": 2.9, "centre_eV": -1.56, "lower_mark_eV": -5.2, "upper_mark_eV": -0.2}, "Pt 5d": {"electrons_per_atom": 8.9, "centre_eV": -4.17, "lower_mark_eV": -6.1, "upper_mark_eV": -2.1}, "Si 3p": {"electrons_per_atom": 2.9, "centre_eV": -3.42, "lower_mark_eV": -7.2, "upper_mark_eV": -0.7}}, "states_at_the_fermi_level_per_eV_per_atom": 0.37, "mean_states_per_eV_per_atom_in_ranges_from_the_fermi_level": {"−1.5 to 0 eV": 0.6, "−0.3 to 0 eV": 0.53, "0 to 0.3 eV": 0.26, "0 to 1.5 eV": 0.51}, "shares_at_the_fermi_level_percent": {"Ti 3d": 28, "Si 3p": 24, "La 5d": 21, "Pt 5d": 15, "La 4f": 3, "the rest": 9}, "states_at_the_fermi_level_per_eV_per_atom_of_its_element": {"La 5d": 0.39, "La 4f": 0.06, "Ti 3d": 1.03, "Pt 5d": 0.19, "Si 3p": 0.22}}, "structure": {"cell": {"a": 4.241, "c": 10.357}, "sites": [["La", "2g", 0, 0.5, 0.2591], ["Ti", "1a", 0, 0, 0], ["Pt", "1b", 0.5, 0.5, 0], ["Pt", "2g", 0, 0.5, 0.6163], ["Si", "1c", 0.5, 0.5, 0.5], ["Si", "1d", 0, 0, 0.5], ["Si", "2g", 0, 0.5, 0.8603]], "relaxed_in": "r²SCAN", "starting_structure": "a calculated one from the Alexandria database"}, "ground_state": {"method": "r²SCAN", "program": "our DFT code", "energy_above_hull_meV_per_atom": 12, "magnetic_order": "none"}, "notes_on_the_results": {"notes": ["Within 1.5 eV of the Fermi level the density of states, per eV and atom and averaged over about 0.1 eV, is highest (0.96) at the lower end of that range. Within 1.5 eV of the Fermi level it is lowest (0.19) at +0.35 eV."]}, "run_times": {"this_property": ["Our DFT code, r²SCAN single point with density of states (10 atoms, 324 k-points, 1,792-point k-mesh for the density of states): 44 s on 16 vCPUs (Intel Xeon)."]}}